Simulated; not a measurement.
{"formula": "C24H32CuN4O6", "space_group": "P-1", "property": "band gap and magnetic moments under pressure", "method": {"name": "r²SCAN+rVV10, from cells of slightly less and more volume with the shape and atoms relaxed, at 0 K", "program": "dft", "known_error": "In our tests of r²SCAN on nine mostly stiff crystals without moments, the gap's dE/d ln V was on average 1.0 eV from the measured one and its dE/dP 7 meV per GPa, though a soft crystal's error per GPa can be many times that, and those tests say nothing of a magnet's slopes."}, "notes": ["Its molecules, chains or layers are only weakly bound to one another, so the modulus, and any slope per GPa, is rough.", "The remaining notes are on the crystal's structure and ground state.", "r²SCAN binds monovalent Cu in oxides too weakly against divalent Cu and the metal, by about 0.1 eV for each Cu atom in our test against measurement. So it makes Cu₂O unstable against CuO and Cu, though the real one is stable.", "Without a U, the gap in r²SCAN+rVV10 of a compound with moments on an open d shell can be several times too narrow.", "r²SCAN+rVV10 can choose the wrong magnetic order, or give one to a crystal that really has none."], "caution": "Some of these results are doubtful; see the notes after them.", "structure": {"cell": {"a": 6.704, "b": 8.859, "c": 10.928, "alpha": 76.66, "beta": 75.77, "gamma": 71.54}, "sites": [["N", "2i", 0.0175, 0.7699, 0.0504], ["N", "2i", 0.1687, 0.5103, 0.112], ["H", "2i", 0.0103, 0.7174, 0.3305], ["H", "2i", 0.091, 0.745, 0.4628], ["H", "2i", 0.0723, 0.939, 0.573], ["H", "2i", 0.0861, 0.6946, 0.7356], ["H", "2i", 0.1493, 0.4143, 0.3912], ["H", "2i", 0.2292, 0.4414, 0.5247], ["H", "2i", 0.2795, 0.3996, 0.1291], ["H", "2i", 0.2983, 0.1152, 0.4531], ["H", "2i", 0.3285, 0.864, 0.6165], ["H", "2i", 0.296, 0.1277, 0.2019], ["H", "2i", 0.3538, 0.6699, 0.002], ["H", "2i", 0.3629, 0.134, 0.5948], ["H", "2i", 0.3474, 0.7082, 0.253], ["H", "2i", 0.4413, 0.1105, 0.8795], ["H", "2i", 0.4828, 0.5802, 0.6766], ["H", "2i", 0.5305, 0.1368, 0.19], ["Cu", "1a", 0, 0, 0], ["C", "2i", 0.0442, 0.2707, 0.5681], ["C", "2i", 0.0475, 0.4649, 0.8408], ["C", "2i", 0.0739, 0.9708, 0.7586], ["C", "2i", 0.0951, 0.4256, 0.4928], ["C", "2i", 0.143, 0.3004, 0.8807], ["C", "2i", 0.1646, 0.5694, 0.7669], ["C", "2i", 0.1811, 0.963, 0.6208], ["C", "2i", 0.1988, 0.6527, 0.0482], ["C", "2i", 0.235, 0.122, 0.5547], ["C", "2i", 0.3638, 0.2362, 0.8487], ["C", "2i", 0.3839, 0.504, 0.7345], ["C", "2i", 0.4813, 0.34, 0.7748], ["O", "2i", 0.1233, 0.0052, 0.2062], ["O", "2i", 0.1966, 0.9582, 0.8366], ["O", "2i", 0.3809, 0.2016, 0.196]], "relaxed_in": "r²SCAN+rVV10", "starting_structure": "a measured one from the Crystallography Open Database"}, "values": {"gap_slope_with_pressure_meV_per_GPa": 2.4, "gap_slope_with_log_volume_eV": -0.03, "least_direct_gap_slope_with_log_volume_eV": -0.43, "log_moment_slope_with_log_volume": null, "hydrostatic_bulk_modulus_GPa": 13.7}, "ground_state": {"method": "r²SCAN+rVV10", "program": "dft", "energy_above_hull_meV_per_atom": 126, "band_gap_eV": 1.88, "magnetic_order": "ferromagnetic", "kind_of_order_is_decided_in_this_method": false}, "notes_on_the_results": {"notes": ["With 2% less and more volume (steps of 0.02 in ln V), and the shape and atoms relaxed, in the same magnetic order, the pressure changes by +0.30 and −0.25 GPa, which is a bulk modulus of 13.7 GPa. Each 1% of volume changes a by 0.36%, b by 0.30% and c by 0.55%, and the angles too.", "The r²SCAN+rVV10 gap changes by +1 meV when squeezed and by 0 meV when stretched, so dE/d ln V is −0.03 eV and dE/dP is 2.4 meV per GPa.", "The least direct gap changes by +10 meV when squeezed and by −8 meV when stretched, so its dE/d ln V is −0.43 eV and its dE/dP is 31.1 meV per GPa.", "The moments are too weak for a slope, at 0.017 μB per atom. From the squeezed cell to the stretched one, the integral of the spin density's size is 0.017, 0.017 and 0.017 μB per atom.", "A slope of under 1 eV in the volume is within the method's error, so even its sign is unsure.", "The remaining notes are on the crystal's structure and ground state.", "Its volume ends 6% smaller than in the measured structure from which it began. The calculation leaves out thermal and zero-point expansion.", "The magnetic order is undecided, since the lowest states are too close to rank with confidence."]}, "run_times": {"this_property": ["r²SCAN+rVV10 relaxation in a fixed cell, 11 runs (67 atoms, 72 k-points, spin-polarised): from 56 s (1 step) to 3.4 min (10 steps) on 16 vCPUs (AMD EPYC), summing to 27 min.", "r²SCAN+rVV10 single point with band energies, 3 runs (67 atoms, 72 k-points, bands at 37 k-points, spin-polarised): 54 to 60 s each on 16 vCPUs (AMD EPYC), summing to 2.9 min.", "Together these used 8.0 vCPU-hours."]}}